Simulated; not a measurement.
{"formula": "LaPdAu3", "space_group": "P2_1/m", "property": "Mössbauer parameters", "of": {"nucleus": "197Au"}, "method": {"name": "r²SCAN", "program": "dft", "known_error": "Those of linear gold(I) were 11 to 38% too small, and those of square-planar gold(III) up to 1.9 mm/s off, most of all where the measured one is near zero."}, "notes": ["Spin–orbit coupling is left out, which can move the gradients at and beside Au. In our tests it moved some heavy elements' by next to nothing, and Bi's in Bi₂Se₃ by over half.", "The line was fitted to shifts from −1.47 to +2.45 mm/s, so one outside that range may be further off."], "structure": {"cell": {"a": 5.466, "b": 5.558, "c": 7.253, "beta": 109.44}, "sites": [["La", "2e", 0.2385, 0.25, 0.1673], ["Pd", "2e", 0.6316, 0.25, 0.9589], ["Au", "2e", 0.6755, 0.25, 0.6013], ["Au", "4f", 0.1944, 0.0062, 0.6937]], "relaxed_in": "r²SCAN", "starting_structure": "a calculated one from the Alexandria database"}, "values": {"sites": {"Au1": {"isomer_shift_mm_per_s": null, "quadrupole_splitting_mm_per_s": -2.64, "Vzz_1e21_V_per_m2": -23.8, "asymmetry": 0.51, "Vzz_axis": "at 26° to its shortest bond (to Pd)"}, "Au2": {"isomer_shift_mm_per_s": null, "quadrupole_splitting_mm_per_s": 1.99, "Vzz_1e21_V_per_m2": 18.3, "asymmetry": 0.41, "Vzz_axis": "at 90° to its shortest bond (to Au)"}}}, "ground_state": {"method": "r²SCAN", "program": "dft", "energy_above_hull_meV_per_atom": 99, "magnetic_order": "none"}, "notes_on_the_results": {"notes": ["The parameters are for atoms at rest. Velocities are for the γ ray of 77.3 keV. The splitting has the sign of eQVzz, for the ground level's tabulated quadrupole moment Q of +547 mb (Stone, IAEA, INDC(NDS)-0833, 2021). A site's number counts its element's sites in the structure's order.", "At Au1 the isomer shift comes out as +3.54 mm/s.", "At Au2 the isomer shift comes out as +2.40 mm/s.", "By Löwdin's projections in the DFT code, Au1's d orbitals hold 9.71 electrons, and dxy + dx²−y² − (dxz + dyz)/2 − dz² is 0.00, with z along the axis of Vzz; Au2's d orbitals hold 9.69 electrons, and dxy + dx²−y² − (dxz + dyz)/2 − dz² is 0.00, with z along the axis of Vzz. These counts move charge from anions to cations, so they compare only between sites with like neighbours, and to about 0.03 electron. A positive imbalance makes Vzz more positive, but uneven p orbitals, which aren't counted, often outweigh it.", "The isomer shift is against a source in Pt, from the density at the nucleus by a straight line that is fitted to the measured shifts of 12 sites. It misses those by nearly a fifth of their range, so the shift isn't given as a value."]}, "run_times": {"this_property": ["r²SCAN single point with electric field gradients (10 atoms, 1,920 k-points): 1.7 min on 16 vCPUs (Intel Xeon).", "r²SCAN single point with electric field gradients on a coarser k-mesh as a check (10 atoms, 924 k-points): 26 s on 16 vCPUs (Intel Xeon).", "r²SCAN single point (10 atoms, 420 k-points): 25 s on 16 vCPUs (Intel Xeon).", "Together these used 41 vCPU-minutes."]}}